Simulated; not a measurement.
{"property": "hyperfine couplings of a paramagnetic defect, as ESR and ENDOR would see them", "host": "4H-SiC", "formula": "SiC", "defect": "Ge on a site of Si next to O on a site of C", "symbol": "Ge_Si–O_C", "charge": 1, "spin_S": "1/2", "lies_on": "the hexagonal site of C and the quasi-cubic site of Si", "method": "Every coupling is calculated by DFT, and not measured, in the plane-wave PAW program VASP 6.6.1 (a patched build), with the tensors as in Szász, Hornos, Marsman and Gali (Phys. Rev. B 88, 075202). Each is under its method's name: the screened hybrid HSE06; DD-PBE0, an unscreened hybrid with a share of 1/ε∞ = 0.151 of exact exchange (with ε∞ from r²SCAN in our DFT code); the meta-GGA r²SCAN; or the GGA PBEsol. With less exact exchange a trapped carrier tends to spread further. The cell has 160 sites, on r²SCAN's lattice from our DFT code, with the Γ point alone, a cutoff of 400 eV and the PAW files C, Ge_d_GW, O and Si_GW. The starting structure and the spin came from an earlier search over sites, shapes and spins, in r²SCAN and HSE06 in our DFT code. HSE06 relaxed it at that spin, aiming at forces under 0.05 eV/Å. Each method was then made self-consistent at that one structure and spin, from HSE06's orbitals. To show the one k-point's error, which is probably smaller in the hybrids, PBEsol was also run on a 2×2×2 Monkhorst–Pack mesh. The contact term includes VASP's perturbative term for the core's polarisation at C and O, which VASP finds with a GGA's potential in every method. It leaves out the frozen core's polarisation at Ge and Si. The calculation is scalar-relativistic, with no spin–orbit coupling, and so has no g shift and no orbital term. It has no vibrations either. Nuclear spins, moments and abundances are from EasySpin's table, after Stone (IAEA INDC(NDS)-0658 and 0650).", "lab_check": "For nuclei other than transition-metal guests' own, the method passed its check against 73 measured couplings of 45 centres: HSE06's median error in a coupling's size was 7%, with 65 within 30%. DD-PBE0's was 7%, r²SCAN's 10% and PBEsol's 19%. HSE06's median error in 16 measured quadrupole couplings' sizes was 8%, and 58 of 71 centres had the point group of their source's model. Signs weren't checked, and many of the measured values were read from abstracts or from others' tables. Another 8 measured centres have no finished calculation.", "known_error": "In tests in HSE06 on a few centres, the largest coupling of the atom with the most spin changed by up to 7% in a cell twice as large (5 centres, in SiC, AlN, Si₃N₄ and HfO₂), by up to 3% with a higher cutoff and finer grids (9 centres), and by under 1% when relaxed further (10). In the first two of those tests, weaker couplings changed by up to 11% and 6%. All of those were at the Γ point. For five more centres in smaller cells of InGaZnO₄, In₂O₃ and ZnO, three of them at a mean-value point, the higher cutoff and finer grids changed none by over 4%. In narrower gaps the spin reaches further, and the errors are larger: for Se⁺ in Si, in PBEsol, 512 sites on a mesh changed the nearest Si's coupling by about 20%, and a weaker one by over a factor of two. Each PAW file was tested on a few small radicals or free ions, against all-electron X2C in PySCF in the same functional, with the coupling's operator by our own code. Each isotope below has VASP's error in a for the worst test with s-like spin, and for the worst with pure p or d spin, whose a comes from polarisation alone, where there was such a test. Those errors are percentages of the all-electron HSE06 value, and a positive one lies on the side away from zero. With p or d spin, much of r²SCAN's and PBEsol's difference from HSE06 in a is this error in the core's treatment, so b and the atoms' spins compare the functionals more fairly. The field gradients weren't tested in that way. Quadrupole couplings of B, Zn, Ga, Ge and In may be somewhat off. Searching 61 defects again, with three times the random moves, found a lower state at 7 of their 183 stable charges (4%).", "definitions": "Couplings are for H = S·A·I, with the state's whole spin S, and include the sign of the isotope's magnetic moment. The isotropic part a is the contact term. The axial part b is half of the dipolar principal value of largest size, so an axial tensor has a + 2b along its axis and a − b across it. At g = 2, 28.0 MHz splits a line by 1 mT. Vzz is the electric field gradient's principal value of largest size, and η is |Vxx − Vyy|/|Vzz|. In the methods other than HSE06, b and Vzz are from the principal values whose axes lie nearest to HSE06's. An atom's spin is the net spin, in electrons, of all the space that is nearer to it than to any other atom, so a vacancy's is shared among its neighbours. The parts by angular momentum are those within its PAW sphere, which misses much of a diffuse orbital and can take in some of a neighbour's. Places are in Å from the defect's middle. They and the axes are in the Cartesian frame of the primitive cell below. A small v is a vacancy.", "structure_in_HSE06": {"in_words": "One Ge lies on a 4-fold site of Si, with 3 C at 1.93 Å. One O lies 0.48 Å from a 4-fold site of C, with 3 Si at 1.83 to 1.85 Å. Those two atoms are 2.56 Å apart.", "atoms_as_element_x_y_z_spin": ["Ge 0.00 1.20 0.45 0.43", "O 0.00 -1.20 -0.45 0.12", "Si 0.00 -0.82 -2.24 0.01", "Si 1.58 -1.72 0.35 0.02", "Si -1.58 -1.73 0.35 0.02", "C -1.61 1.97 -0.28 0.04", "C 0.00 1.06 2.37 0.06", "C 1.62 1.98 -0.28 0.04"]}, "spin_on_all_atoms_by_element": {"HSE06": {"C": 0.23, "Ge": 0.43, "O": 0.12, "Si": 0.21}, "DD-PBE0": {"C": 0.24, "Ge": 0.41, "O": 0.12, "Si": 0.23}, "r²SCAN": {"C": 0.24, "Ge": 0.43, "O": 0.12, "Si": 0.21}, "PBEsol": {"C": 0.26, "Ge": 0.36, "O": 0.11, "Si": 0.27}, "PBEsol on the mesh": {"C": 0.27, "Ge": 0.36, "O": 0.12, "Si": 0.26}}, "isotopes": {"⁷³Ge": {"I": "9/2", "γ/2π_MHz/T": -1.49, "Q_barn": -0.19, "natural_abundance_percent": 7.73, "tests_on_radicals": {"with s-like spin": {"all_electron_a_in_HSE06_MHz": -209, "VASP's_error_percent": {"HSE06": -3, "r²SCAN": -4, "PBEsol": 0}}, "with pure p spin": {"all_electron_a_in_HSE06_MHz": -60.2, "VASP's_error_percent": {"HSE06": -12, "r²SCAN": -18, "PBEsol": 1}}, "VASP's_error_in_b_in_HSE06_percent": -1}}, "¹⁷O": {"I": "5/2", "γ/2π_MHz/T": -5.774, "Q_barn": -0.0256, "natural_abundance_percent": 0.038, "tests_on_radicals": {"with s-like spin": {"all_electron_a_in_HSE06_MHz": -275, "VASP's_error_percent": {"HSE06": 3, "r²SCAN": 15, "PBEsol": 6}}, "with pure p spin": {"all_electron_a_in_HSE06_MHz": -58.8, "VASP's_error_percent": {"HSE06": 5, "r²SCAN": 69, "PBEsol": 19}}, "VASP's_error_in_b_in_HSE06_percent": 2}}, "²⁹Si": {"I": "1/2", "γ/2π_MHz/T": -8.465, "natural_abundance_percent": 4.6832, "tests_on_radicals": {"with s-like spin": {"all_electron_a_in_HSE06_MHz": -416, "VASP's_error_percent": {"HSE06": 1, "r²SCAN": -5, "PBEsol": 2}}, "with pure p spin": {"all_electron_a_in_HSE06_MHz": -145, "VASP's_error_percent": {"HSE06": 3, "r²SCAN": -15, "PBEsol": 8}}, "VASP's_error_in_b_in_HSE06_percent": -1}}, "¹³C": {"I": "1/2", "γ/2π_MHz/T": 10.708, "natural_abundance_percent": 1.07, "tests_on_radicals": {"with s-like spin": {"all_electron_a_in_HSE06_MHz": 288, "VASP's_error_percent": {"HSE06": 1, "r²SCAN": 9, "PBEsol": 5}}, "with pure p spin": {"all_electron_a_in_HSE06_MHz": 83.2, "VASP's_error_percent": {"HSE06": 5, "r²SCAN": 40, "PBEsol": 19}}, "VASP's_error_in_b_in_HSE06_percent": 3}}}, "about_the_shells": "No symmetry was imposed on the runs. The approximate point group has those of the crystal's operations that keep the nearby atoms within 0.07 Å (0.2 Å in a flexible network, if its bonds match), and the main spins and their couplings within 15%, in HSE06 or on a mesh if one was run. Spins and tensors are averaged over it, since the supercell and its k-point often have less symmetry than the defect. Where they split like nuclei by more than that, the group found is too low. A shell is the nuclei of one element that lie about as far from the defect's middle and whose principal values match within about 5% of the largest, by symmetry or by chance. Its values are their mean, and its place, neighbours and axis are those of one of them. Only the defect's own atoms, those with the most spin and the most strongly coupled are given, and none that lies nearly as close to the defect's image in the next cell. The values are for one frozen structure, whose spin can be gathered on fewer atoms than ESR finds. A real centre that hops or tunnels between like distortions shows their average, and one on another of the host's sites may differ.", "approximate_point_group": "Cs", "shells": [{"nucleus": "⁷³Ge", "count": 1, "role": "the defect's own and the one with the most spin in HSE06", "place_Å": "0.00 1.20 0.45", "neighbours": "3 C at 1.93 Å", "spin_on_each_atom": {"HSE06": 0.431, "DD-PBE0": 0.41, "r²SCAN": 0.432, "PBEsol": 0.359, "PBEsol on the mesh": 0.361}, "spin_in_its_sphere_in_HSE06": {"s": 0.062, "p": 0.251, "d": -0.002}, "isotropic_a_MHz": {"HSE06": -198, "DD-PBE0": -182, "r²SCAN": -208, "PBEsol": -157, "PBEsol on the mesh": -158}, "axial_b_MHz": {"HSE06": -26.7, "DD-PBE0": -25.7, "r²SCAN": -27.0, "PBEsol": -22.9, "PBEsol on the mesh": -23.0}, "principal_values_in_HSE06_MHz": [-252, -172, -172], "axis_of_b_in_HSE06": "0.00 0.94 0.33", "quadrupole_coupling_eQVzz/h_MHz": {"HSE06": -32.7, "DD-PBE0": -34.9, "r²SCAN": -27.1, "PBEsol": -41.1, "PBEsol on the mesh": -39.2}, "η_in_HSE06": 0.03}, {"nucleus": "¹⁷O", "count": 1, "role": "the defect's own", "place_Å": "0.00 -1.20 -0.45", "from_the_nearest_atom_with_the_most_spin_Å": 2.56, "neighbours": "3 Si at 1.83 to 1.85 Å", "spin_on_each_atom": {"HSE06": 0.121, "DD-PBE0": 0.119, "r²SCAN": 0.121, "PBEsol": 0.114, "PBEsol on the mesh": 0.116}, "spin_in_its_sphere_in_HSE06": {"s": 0.02, "p": 0.056}, "isotropic_a_MHz": {"HSE06": -190, "DD-PBE0": -190, "r²SCAN": -189, "PBEsol": -190, "PBEsol on the mesh": -178}, "core's_part_of_a_in_HSE06_MHz": 6.64, "axial_b_MHz": {"HSE06": -12.0, "DD-PBE0": -11.7, "r²SCAN": -12.4, "PBEsol": -10.7, "PBEsol on the mesh": -11.4}, "principal_values_in_HSE06_MHz": [-214, -179, -178], "axis_of_b_in_HSE06": "0.00 0.90 0.44", "quadrupole_coupling_eQVzz/h_MHz": {"HSE06": 6.38, "DD-PBE0": 6.21, "r²SCAN": 6.28, "PBEsol": 5.71, "PBEsol on the mesh": 5.71}, "η_in_HSE06": 0.06}, {"nucleus": "²⁹Si", "count": 2, "place_Å": "-1.55 3.72 0.37", "from_the_nearest_atom_with_the_most_spin_Å": 2.96, "neighbours": "4 C at 1.87 to 1.89 Å", "spin_on_each_atom": {"HSE06": 0.025, "DD-PBE0": 0.025, "r²SCAN": 0.024, "PBEsol": 0.025, "PBEsol on the mesh": 0.024}, "spin_in_its_sphere_in_HSE06": {"s": 0.004, "p": 0.004, "d": 0.006}, "isotropic_a_MHz": {"HSE06": -33.5, "DD-PBE0": -33.5, "r²SCAN": -34.5, "PBEsol": -33.3, "PBEsol on the mesh": -27.0}, "axial_b_MHz": {"HSE06": -1.84, "DD-PBE0": -1.77, "r²SCAN": -1.99, "PBEsol": -1.55, "PBEsol on the mesh": -1.55}, "principal_values_in_HSE06_MHz": [-37.2, -32.1, -31.2], "axis_of_b_in_HSE06": "0.43 0.72 0.55"}, {"nucleus": "¹³C", "count": 1, "place_Å": "0.00 1.06 2.37", "from_the_nearest_atom_with_the_most_spin_Å": 1.93, "neighbours": "3 Si at 1.86 to 1.87 Å and 1 Ge at 1.93 Å", "spin_on_each_atom": {"HSE06": 0.057, "DD-PBE0": 0.057, "r²SCAN": 0.057, "PBEsol": 0.056, "PBEsol on the mesh": 0.057}, "spin_in_its_sphere_in_HSE06": {"s": 0.002, "p": 0.022}, "isotropic_a_MHz": {"HSE06": 11.8, "DD-PBE0": 10.1, "r²SCAN": 16.5, "PBEsol": 6.66, "PBEsol on the mesh": 8.69}, "core's_part_of_a_in_HSE06_MHz": -4.58, "axial_b_MHz": {"HSE06": 5.34, "DD-PBE0": 5.35, "r²SCAN": 5.71, "PBEsol": 5.09, "PBEsol on the mesh": 5.05}, "principal_values_in_HSE06_MHz": [22.4, 6.44, 6.43], "axis_of_b_in_HSE06": "0.00 0.55 0.84"}, {"nucleus": "²⁹Si", "count": 1, "place_Å": "0.00 2.84 2.92", "from_the_nearest_atom_with_the_most_spin_Å": 2.96, "neighbours": "4 C at 1.86 to 1.89 Å", "spin_on_each_atom": {"HSE06": 0.025, "DD-PBE0": 0.025, "r²SCAN": 0.023, "PBEsol": 0.025, "PBEsol on the mesh": 0.026}, "spin_in_its_sphere_in_HSE06": {"s": 0.002, "p": 0.003, "d": 0.007}, "isotropic_a_MHz": {"HSE06": -17.5, "DD-PBE0": -16.4, "r²SCAN": -17.9, "PBEsol": -13.8, "PBEsol on the mesh": -17.0}, "axial_b_MHz": {"HSE06": -1.75, "DD-PBE0": -1.66, "r²SCAN": -1.87, "PBEsol": -1.39, "PBEsol on the mesh": -1.5}, "principal_values_in_HSE06_MHz": [-21.0, -16.3, -15.3], "axis_of_b_in_HSE06": "0.00 0.98 -0.18"}, {"nucleus": "¹³C", "count": 1, "place_Å": "0.00 2.82 4.80", "from_the_nearest_atom_with_the_most_spin_Å": 4.64, "neighbours": "4 Si at 1.87 to 1.89 Å", "spin_on_each_atom": {"HSE06": 0.017, "DD-PBE0": 0.018, "r²SCAN": 0.018, "PBEsol": 0.019, "PBEsol on the mesh": 0.019}, "spin_in_its_sphere_in_HSE06": {"s": 0.003, "p": 0.009}, "isotropic_a_MHz": {"HSE06": 17.4, "DD-PBE0": 17.6, "r²SCAN": 19.0, "PBEsol": 18.1, "PBEsol on the mesh": 17.0}, "core's_part_of_a_in_HSE06_MHz": -1.39, "axial_b_MHz": {"HSE06": 1.65, "DD-PBE0": 1.69, "r²SCAN": 1.75, "PBEsol": 1.73, "PBEsol on the mesh": 1.71}, "principal_values_in_HSE06_MHz": [20.7, 15.8, 15.7], "axis_of_b_in_HSE06": "0.00 0.27 0.96"}, {"nucleus": "²⁹Si", "count": 2, "place_Å": "-3.09 1.03 0.36", "from_the_nearest_atom_with_the_most_spin_Å": 3.09, "neighbours": "4 C at 1.87 to 1.89 Å", "spin_on_each_atom": {"HSE06": 0.008, "DD-PBE0": 0.008, "r²SCAN": 0.008, "PBEsol": 0.009, "PBEsol on the mesh": 0.009}, "spin_in_its_sphere_in_HSE06": {"s": 0.002, "p": 0.002}, "isotropic_a_MHz": {"HSE06": -18.3, "DD-PBE0": -19.1, "r²SCAN": -19.4, "PBEsol": -21.1, "PBEsol on the mesh": -21.9}, "axial_b_MHz": {"HSE06": -0.93, "DD-PBE0": -0.95, "r²SCAN": -0.98, "PBEsol": -0.99, "PBEsol on the mesh": -0.92}, "principal_values_in_HSE06_MHz": [-20.2, -17.7, -17.1], "axis_of_b_in_HSE06": "-0.69 0.21 0.69"}, {"nucleus": "¹³C", "count": 2, "place_Å": "-1.61 1.97 -0.28", "from_the_nearest_atom_with_the_most_spin_Å": 1.93, "neighbours": "3 Si at 1.87 to 1.88 Å and 1 Ge at 1.93 Å", "spin_on_each_atom": {"HSE06": 0.04, "DD-PBE0": 0.04, "r²SCAN": 0.04, "PBEsol": 0.04, "PBEsol on the mesh": 0.042}, "spin_in_its_sphere_in_HSE06": {"s": 0.002, "p": 0.013}, "isotropic_a_MHz": {"HSE06": 7.12, "DD-PBE0": 6.3, "r²SCAN": 11.2, "PBEsol": 4.6, "PBEsol on the mesh": 3.31}, "core's_part_of_a_in_HSE06_MHz": -2.77, "axial_b_MHz": {"HSE06": 3.82, "DD-PBE0": 3.8, "r²SCAN": 4.04, "PBEsol": 3.56, "PBEsol on the mesh": 3.95}, "principal_values_in_HSE06_MHz": [14.7, 3.47, 3.14], "axis_of_b_in_HSE06": "-0.38 0.93 -0.02"}], "agreement_between_methods": {"about": "Each is against HSE06. The overlap is 1 − Σ|s − s′|/Σ(|s| + |s′|) over all atoms, and is 1 where their spins are the same. The counts and the mean are over the shells above that have a principal value of 5 MHz or more in HSE06, and the mean is of the changes' sizes, in the principal value whose axis lies nearest to that of HSE06's largest.", "DD-PBE0": {"overlap_of_the_atoms'_spins": 0.98, "shells_with_the_same_sign_of_a": "8 of 8", "same_strongest_shell": true, "mean_change_in_the_largest_principal_value_percent": 4}, "r²SCAN": {"overlap_of_the_atoms'_spins": 0.99, "shells_with_the_same_sign_of_a": "8 of 8", "same_strongest_shell": true, "mean_change_in_the_largest_principal_value_percent": 10}, "PBEsol": {"overlap_of_the_atoms'_spins": 0.92, "shells_with_the_same_sign_of_a": "8 of 8", "same_strongest_shell": false, "mean_change_in_the_largest_principal_value_percent": 13}}, "host_crystal": {"space_group": "P6_3mc", "primitive_cell_Å": ["3.0779 0.0000 0.0000", "-1.5390 2.6655 0.0000", "0.0000 0.0000 10.0772"], "supercell_matrix": [[0, 4, 0], [2, -1, -1], [-5, -2, 0]], "nearest_image_Å": 12.3}, "run_times": ["a rough start in PBEsol or PBEsol+U, an HSE06 relaxation, and the couplings in HSE06 and then in the three other methods, and in PBEsol on a mesh, in VASP (160 atoms): 3,296 s on 16 vCPUs (AMD EPYC)."]}